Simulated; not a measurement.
{"formula": "CaGdNi2P2", "space_group": "P6_3/mmc", "property": "orbital make-up of the electronic states", "method": {"name": "r²SCAN, with Löwdin's projections of the states", "program": "our DFT code", "known_error": "In our tests on 61 crystals, our DFT code and VASP agreed within 0.05 eV on a centre and 1 point on a share nine times in ten, but another choice of orbitals often changes a share by 10 to 60% of itself, and typically moves a centre by 0.1 eV, or by 0.3 for an early metal's d and 0.7 for a metal's p."}, "notes": ["Our DFT code projects the states on free atoms' orbitals, made orthogonal by Löwdin's method, and our own script averages over energy, so counts and shares are approximate.", "A shell's centre is the mean energy of the middle 80% of its filled states, over all its element's atoms, and its marks are the means around their 10% and 90% points. Its count includes its share of the bonds, so a formally empty shell has one too.", "r²SCAN puts Gd's filled 4f states about 3 eV too high, and its empty ones too low.", "Energies are from the Fermi level, and states are counted down to −12 eV, or −17 for Gd 5d and P 3p. A shell may have gaps between its marks, so its centre is a mean and needn't be a level. Weight in a distant band can pull a mark far out, and the centre too.", "Densities of states are of both spins, and are converged to about 5%, except beside narrow peaks and in dips. Those at the Fermi level are averaged over about 0.1 eV, so beside a steep edge they take in its tail.", "The rest of the states lies in shells that aren't named, such as most elements' outer s, or in no orbital, as between the atoms. Most metals' empty p shells aren't projected on, so their neighbours' counts and shares take in part of that weight.", "The empty d shell of Ca is projected on for the shares, and not for the counts.", "The d shells of Ca and Gd are wide enough to take in part of the neighbours' states, so their weight in the filled states and at the Fermi level can be too high.", "These states are calculated without spin–orbit coupling, which would split Gd 4f.", "The remaining notes are on the crystal's structure and ground state.", "r²SCAN can choose the wrong magnetic order in a metal."], "caution": "The crystal's structure or ground state is in some doubt; see the notes after the results.", "values": {"filled_shells": {"Gd 5d": {"electrons_per_atom": 2.1, "centre_eV": null, "lower_mark_eV": null, "upper_mark_eV": -0.6}, "Gd 4f": {"electrons_per_atom": 7.1, "centre_eV": -5.04, "lower_mark_eV": -5.2, "upper_mark_eV": -4.9}, "Ni 3d": {"electrons_per_atom": 8.9, "centre_eV": -1.88, "lower_mark_eV": -3.8, "upper_mark_eV": -0.7}, "P 3p": {"electrons_per_atom": 4.2, "centre_eV": -3.59, "lower_mark_eV": -5.4, "upper_mark_eV": -0.8}}, "states_at_the_fermi_level_per_eV_per_atom": 0.34, "mean_states_per_eV_per_atom_in_ranges_from_the_fermi_level": {"−1.5 to 0 eV": 0.94, "−0.3 to 0 eV": 0.4, "0 to 0.3 eV": 0.36, "0 to 1.5 eV": 0.4}, "shares_at_the_fermi_level_percent": {"Ni 3d": 41, "P 3p": 23, "Gd 5d": 17, "Ca 3d": 8, "Gd 4f": 1, "the rest": 10}, "states_at_the_fermi_level_per_eV_per_atom_of_its_element": {"Ca 3d": 0.17, "Gd 5d": 0.36, "Gd 4f": 0.022, "Ni 3d": 0.42, "P 3p": 0.23}}, "structure": {"cell": {"a": 3.869, "c": 16.201}, "sites": [["Ca", "2a", 0, 0, 0], ["Gd", "2b", 0, 0, 0.25], ["Ni", "4f", "1/3", "2/3", 0.1299], ["P", "4f", "1/3", "2/3", 0.6264]], "relaxed_in": "r²SCAN", "starting_structure": "a calculated one, made by putting other elements into a structure from the Materials Project or the Crystallography Open Database and relaxing it with the learned potential PET-OMat"}, "ground_state": {"method": "r²SCAN", "program": "our DFT code", "energy_above_hull_meV_per_atom": 0, "magnetic_order": "ferromagnetic", "kind_of_order_is_decided_in_this_method": false}, "notes_on_the_results": {"notes": ["Part of Gd 5d lies far down, among the s bands, which pull its lower mark down to −8.9 eV, and can pull its centre too, which comes out at −3.12 eV, so neither is given as a value.", "Within 1.5 eV of the Fermi level the density of states, per eV and atom and averaged over about 0.1 eV, is highest (1.46) at the lower end of that range. Within 1.5 eV of the Fermi level it is lowest (0.24) at +1.00 eV.", "The remaining notes are on the crystal's structure and ground state.", "The magnetic order is undecided, since the lowest states are too close to rank with confidence."]}, "run_times": {"this_property": ["Our DFT code, r²SCAN single point with density of states, 4 runs (12 atoms, 1,600-point k-mesh for the density of states, spin-polarised): from 20 s to 3.0 min (both of those: 363 k-points) on 16 vCPUs, summing to 5.7 min.", "Of these, the runs added for the analysis of the shells (methods run: r²SCAN) used 74 vCPU-minutes.", "Of these, the runs added for the analysis of the Fermi level (methods run: r²SCAN) used 17 vCPU-minutes.", "A calculation may also rest on runs that weren't added for it."]}}